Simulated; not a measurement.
{"formula": "Sc2AsTe", "space_group": "R3m", "property": "Bader charges", "method": {"name": "r²SCAN, with Bader's analysis of the density", "program": "our DFT code", "known_error": "In our tests on over 100 crystals, our DFT code's and VASP's mean charges of an element differed by 0.01 e in the median, and by about 0.3 e at most, in perchlorates, where our DFT code's match a calculation with all the electrons."}, "notes": ["A Bader charge is not an oxidation state: in a salt it's usually smaller, and in an alloy it also counts how the atoms share the space.", "Our own script averages the atoms' charges, and gives any maximum of the density on a bond between two like atoms of a non-metal or metalloid to those atoms.", "Electrons between the atoms, as in an electride, count as an atom's unless the density has a maximum there.", "The values leave out spin–orbit coupling."], "caution": "The crystal's structure or ground state is in some doubt; see the notes after the results.", "values": {"mean_charges_e": {"Sc": 1.6, "As": -1.88, "Te": -1.31}, "mean_basin_volumes_Å3": {"Sc": 12.0, "As": 31.1, "Te": 36.8}}, "structure": {"cell": {"a": 3.932, "c": 20.615}, "sites": [["Sc", "3a", 0, 0, 0], ["Sc", "3a", 0, 0, 0.1909], ["As", "3a", 0, 0, 0.5928], ["Te", "3a", 0, 0, 0.763]], "relaxed_in": "r²SCAN", "starting_structure": "a calculated one from the Alexandria database"}, "ground_state": {"method": "r²SCAN", "program": "our DFT code", "energy_above_hull_meV_per_atom": 82, "magnetic_order": "none"}, "notes_on_the_results": {"notes": ["The remaining notes are on the crystal's structure and ground state.", "The crystal lies 82 meV per atom above another structure of this formula, one built by analogy with a form of Sc₂AsSe, in space group P6_3/mmc."]}, "run_times": {"this_property": ["Our DFT code, r²SCAN single point with Bader charges (4 atoms, 2,704 k-points): 35 s on 4 vCPUs (AMD EPYC)."]}}